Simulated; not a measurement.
{"formula": "LiErSn", "space_group": "P6_3mc", "property": "orbital make-up of the electronic states", "method": {"name": "r²SCAN, with Löwdin's projections of the states", "program": "our DFT code", "known_error": "In our tests on 61 crystals, our DFT code and VASP agreed within 0.05 eV on a centre and 1 point on a share nine times in ten, but another choice of orbitals often changes a share by 10 to 60% of itself, and typically moves a centre by 0.1 eV, or by 0.3 for an early metal's d and 0.7 for a metal's p."}, "notes": ["Our DFT code projects the states on free atoms' orbitals, made orthogonal by Löwdin's method, and our own script averages over energy, so counts and shares are approximate.", "A shell's centre is the mean energy of the middle 80% of its filled states, over all its element's atoms, and its marks are the means around their 10% and 90% points. Its count includes its share of the bonds, so a formally empty shell has one too.", "Energies are from the Fermi level, and states are counted down to −17 eV. A shell may have gaps between its marks, so its centre is a mean and needn't be a level. Weight in a distant band can pull a mark far out, and the centre too.", "Densities of states are of both spins, and are converged to about 5%, except beside narrow peaks and in dips. Those at the Fermi level are averaged over about 0.1 eV, so beside a steep edge they take in its tail.", "The rest of the states lies in shells that aren't named, such as most elements' outer s, or in no orbital, as between the atoms. Most metals' empty p shells aren't projected on, so their neighbours' counts and shares take in part of that weight.", "The d shell of Er is wide enough to take in part of the neighbours' states, so its weight in the filled states and at the Fermi level can be too high.", "These states are calculated without spin–orbit coupling, which would split Sn 5p.", "The remaining notes are on the crystal's structure and ground state.", "Er is calculated as trivalent, with its 4f electrons held in the core, so their moment and levels are left out. Its PAW file is pslibrary's, regenerated with an added f projector that was set by agreement with VASP.", "The ground state's values with spin–orbit coupling are our DFT code's without it, plus the changes that VASP finds in r²SCAN, since our DFT code can't add it with our PAW files that hold 4f electrons in the core."], "values": {"filled_shells": {"Er 5d": {"electrons_per_atom": 2.0, "centre_eV": -1.92, "lower_mark_eV": -6.1, "upper_mark_eV": -0.6}, "Sn 5s": {"electrons_per_atom": 1.4, "centre_eV": -7.35, "lower_mark_eV": -8.0, "upper_mark_eV": -5.7}, "Sn 5p": {"electrons_per_atom": 3.5, "centre_eV": -1.9, "lower_mark_eV": -3.4, "upper_mark_eV": -0.8}}, "states_at_the_fermi_level_per_eV_per_atom": 0.18, "mean_states_per_eV_per_atom_in_ranges_from_the_fermi_level": {"−1.5 to 0 eV": 0.55, "−0.3 to 0 eV": 0.16, "0 to 0.3 eV": 0.19, "0 to 1.5 eV": 0.35}, "shares_at_the_fermi_level_percent": {"Er 5d": 76, "Sn 5p": 16, "the rest": 8}, "states_at_the_fermi_level_per_eV_per_atom_of_its_element": {"Er 5d": 0.41, "Sn 5s": 0.002, "Sn 5p": 0.085}}, "structure": {"cell": {"a": 9.275, "c": 7.241}, "sites": [["Li", "2b", "1/3", "2/3", 0], ["Li", "6c", 0.1668, 0.8332, 0.3854], ["Er", "2a", 0, 0, 0.1755], ["Er", "6c", 0.4886, 0.5114, 0.6815], ["Sn", "2b", "1/3", "2/3", 0.417], ["Sn", "6c", 0.1667, 0.8333, 0.9445]], "relaxed_in": "r²SCAN", "starting_structure": "a calculated one from the Materials Project"}, "ground_state": {"method": "r²SCAN", "program": "our DFT code", "energy_above_hull_meV_per_atom": 0, "magnetic_order_without_4f_moments": "none"}, "notes_on_the_results": {"notes": ["Within 1.5 eV of the Fermi level the density of states, per eV and atom and averaged over about 0.1 eV, is highest (1.08) at −1.45 eV. It stays above half of that from −2.03 to −0.73 eV, which reaches beyond those 1.5 eV. Within 1.5 eV of the Fermi level it is lowest (0.15) at −0.05 eV."]}, "run_times": {"this_property": ["Our DFT code, r²SCAN single point with density of states (24 atoms, 5×5×5 k-mesh, 576-point k-mesh for the density of states): 78 s on 16 vCPUs (AMD EPYC)."]}}